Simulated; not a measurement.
{"formula": "Pd4Sn3Ge", "space_group": "Pm", "property": "Bader charges", "method": {"name": "r²SCAN, with Bader's analysis of the density", "program": "our DFT code", "known_error": "In our tests on over 100 crystals, our DFT code's and VASP's mean charges of an element differed by 0.01 e in the median, and by about 0.3 e at most, in perchlorates, where our DFT code's match a calculation with all the electrons."}, "notes": ["Sites are numbered by element in the order of the structure's list, and are given only where an element's atoms differ by 0.05 e or more.", "A Bader charge is not an oxidation state: in a salt it's usually smaller, and in an alloy it also counts how the atoms share the space.", "Our own script averages the atoms' charges, and gives any maximum of the density on a bond between two like atoms of a non-metal or metalloid to those atoms.", "Electrons between the atoms, as in an electride, count as an atom's unless the density has a maximum there.", "The values leave out spin–orbit coupling."], "values": {"mean_charges_e": {"Pd": -0.53, "Sn": 0.61, "Ge": 0.3}, "charges_of_unlike_sites_e": {"Pd1": -0.51, "Pd2": -0.5, "Pd3": -0.57, "Pd4": -0.55, "Sn1": 0.61, "Sn2": 0.65, "Sn3": 0.57}, "mean_basin_volumes_Å3": {"Pd": 18.7, "Sn": 19.3, "Ge": 16.6}}, "structure": {"cell": {"a": 6.073, "b": 3.812, "c": 6.45, "beta": 90.26}, "sites": [["Pd", "1a", 0, 0, 0], ["Pd", "1a", 0.4711, 0, 0.109], ["Pd", "1b", 0.0044, 0.5, 0.6013], ["Pd", "1b", 0.4915, 0.5, 0.473], ["Sn", "1a", 0.3056, 0, 0.707], ["Sn", "1a", 0.8031, 0, 0.3795], ["Sn", "1b", 0.69, 0.5, 0.8875], ["Ge", "1b", 0.186, 0.5, 0.211]], "relaxed_in": "r²SCAN", "starting_structure": "a calculated one from the Open Quantum Materials Database"}, "ground_state": {"method": "r²SCAN", "program": "our DFT code", "energy_above_hull_meV_per_atom": 13, "magnetic_order": "none"}, "run_times": {"this_property": ["Our DFT code, r²SCAN single point with Bader charges (8 atoms, 560 k-points): 26 s on 16 vCPUs (AMD EPYC)."]}}